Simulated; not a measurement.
{"formula": "Ba6PdAg", "space_group": "P-31c", "property": "surface energy and work function", "of": {"face": "(1 0 -1 1)", "terminations": ["Ba, with Ba at 1.53 Å, Ba at 2.04 Å, Ag at 2.28 Å and Pd at 2.81 Å beneath it as cut", "Ba, with Ba at 1.53 Å, Ba at 2.05 Å and Pd at 2.81 Å beneath it as cut"]}, "method": {"name": "r²SCAN on a slab", "program": "dft", "known_error": "In our r²SCAN tests on four faces of Fe and Ni, work functions were 0.25 to 1.0 eV too low, and Fe's mean surface energy matched measurement; other magnets' are untested."}, "notes": ["The slab was started in the crystal's magnetic order, and no other was tried at the face.", "The surface stress is rough: in our test on one face of a metal, it went from 0.8 to 1.9 N/m with the mesh and the thickness.", "The cut isn't flat, but goes round some atoms.", "The cut breaks 3.7 Ba–Ag (3.37 Å) bonds per nm², for the two new faces together.", "The slab's two sides differ, so its energy and stress are their means, and any pair of numbers is in the order of the terminations.", "The slab is bare and stoichiometric. A learned potential (PET-OMat) chose its cut and starting positions, from which r²SCAN relaxed it, with its middle held. A reconstruction may have been missed, and no other thickness was tried.", "The remaining notes are on the crystal's structure and ground state.", "r²SCAN can give a metal moments that are too large, or that the real one lacks, and can choose the wrong order."], "caution": "Some of these results are doubtful; see the notes after them.", "values": {"mean_surface_energy_J_per_m2": 0.41, "work_function_eV": [2.31, 2.29], "mean_tensile_surface_stress_averaged_over_directions_N_per_m": 0.2, "outer_atoms_move_out_from_slab_middle_A": [{"Ba": -0.19}, {"Ba": -0.14}]}, "structure": {"cell": {"a": 8.02, "c": 15.393}, "sites": [["Ba", "12i", 0.0002, 0.3228, 0.6209], ["Pd", "2b", 0, 0, 0], ["Ag", "2c", "1/3", "2/3", 0.25]], "relaxed_in": "r²SCAN", "starting_structure": "a calculated one from the Alexandria database", "slab": {"atoms": 32, "thickness_A": 12.7, "surface_cell": {"a": 8.02, "b": 17.36, "gamma": 76.6}}}, "ground_state": {"method": "r²SCAN", "program": "dft", "energy_above_hull_meV_per_atom": 14, "magnetic_order": "ferromagnetic", "kind_of_order_is_decided_in_this_method": false}, "notes_on_the_results": {"notes": ["Another cut of this face gives 0.4 J/m², as the mean of its two sides.", "Another cut of this face, which the learned potential puts about as low or lower, wasn't calculated to the end or failed a check.", "The remaining notes are on the crystal's structure and ground state.", "The magnetic order is undecided, since no order with opposed spins was tried."]}, "run_times": {"this_property": ["The learned potential PET-OMat, first guess at the structure, which DFT may not use (16 atoms): 8 s on 4 vCPUs (AMD EPYC).", "The learned potential PET-OMat, screening and relaxations of candidate slabs, 3 runs (at most 96 atoms): from 32 s (1 face) to 5.3 min (14 faces) on 16 vCPUs, summing to 7.3 min.", "r²SCAN relaxation in a fixed cell, 6 runs (spin-polarised, cell with vacuum): from 4.0 min (16 atoms, 25 k-points, 4 steps) to 40 min (32 atoms, 15 k-points, 5 steps) on 16 vCPUs, summing to 1.9 h.", "r²SCAN relaxation in a fixed cell (64 atoms, 9 k-points, spin-polarised, cell with vacuum, 29 steps): 1.8 h on 32 vCPUs (Intel Xeon).", "r²SCAN single point, 12 runs (spin-polarised): from 76 s (16 atoms, 245 k-points) to 35 min (32 atoms, 28 k-points, cell with vacuum) on 16 vCPUs, summing to 3.2 h.", "Together these used 141 vCPU-hours.", "These runs were for 7 cuts of its faces together."]}}